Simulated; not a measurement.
{"formula": "Bi2O2Se", "space_group": "I4/mmm", "property": "an insulator's optical gap, which is its quasiparticle gap less the exciton's binding", "method": {"name": "G₀W₀ with the Wannier–Mott model, starting from the crystal as relaxed in r²SCAN", "program": "dft", "as_run": ["Optical gap by G₀W₀, with the Wannier–Mott model in place of the Bethe–Salpeter equation, in the DFT code, from r²SCAN's states on its structure from r²SCAN. Spin–orbit coupling, phonons and the ions' screening are left out."], "by_quantity": ["optical gap: G₀W₀ and the Wannier–Mott model, for the lowest exciton, which may be dark or indirect; estimated for the indirect exciton, with the direct one at 2.10 eV, and with the binding by the Wannier–Mott model"], "in_general": "The lowest singlet exciton's binding energy is taken off G₀W₀'s gap from r²SCAN, which copper can make 1 eV too low. Spin–orbit coupling, phonons and the ions' screening are left out. The result missed 45 measured optical gaps above 3 eV by 0.4 eV on average, against HSE06's 0.8. It was 0.3 eV too high in d⁰ and f⁰ oxides under 5 eV, probably partly because our basis is incomplete, and averaged 0.3 too low above 5 eV. The DFT code calculates the quasiparticle levels and solves the equation. Our own scripts extrapolate both in k-points and basis, subtract the binding from the gap, and use the Wannier–Mott formula for an exciton that is too wide.", "caveats": ["No parameter was fitted to measurement, but r²SCAN is G₀W₀'s usual start here because it came nearest to measured gaps in tests, which may have included this crystal."]}, "notes": ["Optical gap by G₀W₀, with the Wannier–Mott model in place of the Bethe–Salpeter equation, in the DFT code, from r²SCAN's states on its structure from r²SCAN. Spin–orbit coupling, phonons and the ions' screening are left out."], "values": {"optical_gap_by_G₀W₀_and_the_Wannier–Mott_model_in_eV": "1.17 (estimated for the indirect exciton, with the direct one at 2.10 eV, and with the binding by the Wannier–Mott model)", "energy_of_the_lowest_direct_exciton_by_G₀W₀_and_the_Wannier–Mott_model_in_eV": 2.1, "excess_of_the_least_direct_gap_over_the_band_gap_by_G₀W₀_before_the_exciton_in_eV": 0.93, "binding_energy_of_the_exciton_that_the_optical_gap_counts_in_eV": "0.02 (by the Wannier–Mott model)", "band_gap_by_G₀W₀_before_the_exciton_in_eV": 1.19, "is_found_to_have_a_dark_or_weak_lowest_exciton_with_no_bright_line_within_0.4_eV_(counted_as_no_if_its_brightness_isn't_calculated)": false}, "structure": {"cell": {"a": 3.893, "c": 12.287}, "sites": [["Bi", "4e", 0, 0, 0.3524], ["O", "4d", 0, 0.5, 0.25], ["Se", "2a", 0, 0, 0]], "relaxed_in": "r²SCAN", "starting_structure": "a calculated one from the Materials Project"}, "notes_on_the_results": {"notes": ["Band gap by G₀W₀: 1.19 eV, indirect, from the zone-boundary point k = (0.5, 0, 0.5) to Γ. The least direct gap is 2.12 eV, at Γ. Here k is in the reciprocal axes of the conventional cell.", "The bands' curvature at r²SCAN's least direct gap suggests an exciton with a radius of 34 Å, too wide for the equation's k-meshes, so the equation wasn't tried. The Wannier–Mott model stands in, with r²SCAN's masses and an electronic permittivity of 10.96 by perturbation theory. It gives a binding energy of 0.02 eV. The exciton's brightness isn't calculated.", "Optical gap: 1.17 eV, with a numerical error of about 0.06 eV. That is an estimate of the indirect exciton's energy. Only the direct exciton is calculated, which lies at 2.10 eV, and the indirect one is taken to be bound as strongly. Light makes an indirect exciton only with a phonon, so absorption begins weakly.", "Spin–orbit coupling narrows r²SCAN's gap by 0.25 eV, which isn't included."], "on_the_method": {"caveats": ["The bands' curvature at r²SCAN's least direct gap suggests an exciton with a radius of 34 Å, too wide for the equation's k-meshes, so the equation wasn't tried. The Wannier–Mott model stands in, with r²SCAN's masses and an electronic permittivity of 10.96 by perturbation theory. It gives a binding energy of 0.02 eV.", "Optical gap: 1.17 eV, with a numerical error of about 0.06 eV. That is an estimate of the indirect exciton's energy."], "uncertainty_of_the_calculation": {"optical gap": "0.06 eV"}}}, "run_times": {"this_calculation": ["G₀W₀@r²SCAN quasiparticle energies with their ground state, 5 runs (5 atoms): from 8 s (2×2×2 k-mesh, 240 bands, 100 eV screening cutoff) to 4.7 min (144 k-points, 240 bands, 100 eV screening cutoff) on 4 vCPUs (Intel Xeon), summing to 9.3 min.", "G₀W₀@r²SCAN quasiparticle energies with their ground state (5 atoms, 2×2×2 k-mesh, 1,728 bands, 400 eV screening cutoff): 2.1 min on 16 vCPUs (AMD EPYC).", "r²SCAN single point with band energies, 2 runs (5 atoms): 4 s (400 k-points, bands at 53 k-points) and 7 s (243 k-points, bands at 20 k-points) on 4 vCPUs.", "r²SCAN DFPT permittivity and Born charges with their ground state (5 atoms, 243 k-points, 864-point k-mesh for the field's response in a reduced basis, 2,048-point k-mesh for the sum of the electric susceptibility): 5.9 min on 4 vCPUs (Intel Xeon).", "r²SCAN+SOC single point with band energies (5 atoms, 147 k-points, with a search for the band edges over many further k-points): 24 s on 16 vCPUs (AMD EPYC).", "Together these used 1.7 vCPU-hours."]}}